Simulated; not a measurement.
{"formula": "PbSeCl", "space_group": "C2/m", "property": "electric field gradients and quadrupole couplings", "method": {"name": "r²SCAN+rVV10", "program": "dft", "known_error": "In our tests on 74 crystals, 83 quadrupole couplings of various elements lay typically 10% from the measured ones, and within 25% four times in five, though small ones can be far off."}, "notes": ["The gradients are for atoms at rest. Vzz is the tensor's principal value of largest size. A coupling is the size of eQVzz/h, for the isotope's tabulated quadrupole moment Q (Stone, IAEA, INDC(NDS)-0833, 2021).", "Spin–orbit coupling is left out, which can move the gradients at and beside Pb. In our tests it moved some heavy elements' by next to nothing, and Bi's in Bi₂Se₃ by over half.", "We haven't compared a gradient at Pb with measurement, so the known error doesn't cover it.", "The remaining notes are on the crystal's structure and ground state.", "Without spin–orbit coupling, the gap in r²SCAN+rVV10 of a compound of Pb, Bi or Po can be far wider than the real one, as it is in PbTe and Bi₂Te₃.", "With spin–orbit coupling a gap in r²SCAN+rVV10 is usually too narrow, so it needn't be nearer the real one than the gap without."], "structure": {"cell": {"a": 9.793, "b": 4.428, "c": 8.201, "beta": 95.5}, "sites": [["Pb", "4i", 0.1689, 0, 0.2351], ["Se", "4i", 0.3863, 0, 0.5326], ["Cl", "4i", 0.1335, 0, 0.8476]], "relaxed_in": "r²SCAN+rVV10", "starting_structure": "a calculated one from the Alexandria database"}, "values": {"sites": {"Pb": {"Vzz_1e21_V_per_m2": 12.4, "asymmetry": 0.43}, "Se": {"Vzz_1e21_V_per_m2": 48.0, "asymmetry": 0.06}, "Cl": {"Vzz_1e21_V_per_m2": 3.6, "asymmetry": 0.7, "Vzz_axis": "along a", "isotope": "35Cl", "quadrupole_coupling_size_MHz": 7.11, "highest_NQR_line_MHz": 3.84}}}, "ground_state": {"method": "r²SCAN+rVV10", "program": "dft", "energy_above_hull_meV_per_atom": 57, "magnetic_order": "none"}, "notes_on_the_results": {"notes": ["By Löwdin's projections, Cl's p orbital along the axis of Vzz holds 1.78 electrons, and the two across it 1.86 each on average. These counts move charge from anions to cations, so they compare only between sites with like neighbours, and to about 0.03 electron. In our tests an imbalance of under 0.2 electron followed the gradient poorly."]}, "run_times": {"this_property": ["r²SCAN+rVV10 single point with electric field gradients (6 atoms, 240 k-points): 26 s on 4 vCPUs (Intel Xeon).", "r²SCAN+rVV10 single point (6 atoms, 240 k-points): 30 s on 4 vCPUs (Intel Xeon).", "Together these used 3.7 vCPU-minutes."]}}